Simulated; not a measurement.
{"formula": "La3BeVS7", "space_group": "P6_3", "property": "lattice thermal conductivity", "of": {"temperature_K": 300}, "method": {"name": "the phonons' Boltzmann equation with three-phonon, four-phonon and isotope scattering but none by spins, and wave-like tunnelling between branches, on forces from r²SCAN", "program": "The DFT code, phono3py 4.13 and FourPhonon 1.3, with our own scripts for the force constants", "known_error": "In our test of r²SCAN near 300 K on 44 crystals that are bonded in three dimensions, it lay typically 13% above single crystals' measured values and 50% above polycrystals', and one in ten was off by a factor of 2. None of those was a metal or a magnet, or held hydrogen."}, "notes": ["The crystal is taken as perfectly ordered, and any mixing of its elements on one kind of site, as in a solid solution, would usually lower the conductivity, and greatly if their masses differ widely.", "The conductivity is a mean over directions, for the perfect lattice as it is at 0 K, whether or not that survives to this temperature.", "The force constants were fitted to the forces in 58 randomly displaced supercells, without the long-range forces of Born charges, for which the crystal's gap in r²SCAN is too narrow.", "The forces are those of the ferromagnetic state that was calculated, at 0 K. Heat that the spins carry is left out, and so is their scattering of phonons. That scattering would lower the lattice's part, above all where the spins are disordered. In our test at 300 K, MnF₂, MnO and MnTe, and NiO and Fe₂O₃ with a U, came out at 0.7 to 1.4 times their measured conductivities, but Cr₂O₃ at 3.4 times.", "The strongest bonds set the cubic forces' share, which says little of a loosely held atom.", "The carriers' medians are weighted by the heat that each mode carries, and that of the free path needn't be the product of the other two. These medians follow whichever modes still carry the heat, so more scattering can raise them.", "Branches are counted from the lowest at each wavevector.", "The phonons' mesh has 275 wavevectors, and a listed mode's share of the heat is that of all its equivalent wavevectors together. The modes nearest Γ also stand for the longer waves that the mesh misses, so their shares, and those of the lowest frequencies, depend on the mesh.", "Tunnelling between branches is in the conductivity, and is left out of the shares of the heat and of the medians.", "An element's sites are numbered in the order in which the structure lists them.", "The heat capacity and the diffusivity too are the vibrations' alone.", "Wavevectors q are in the reciprocal axes of the conventional cell.", "The remaining notes are on the crystal's structure and ground state.", "r²SCAN can choose the wrong magnetic order, or give one to a crystal that really has none."], "caution": "The crystal's structure or ground state is in some doubt; see the notes after the results.", "structure": {"cell": {"a": 10.167, "c": 6.007}, "sites": [["La", "6c", 0.1419, 0.3908, 0], ["Be", "2b", "1/3", "2/3", 0.4137], ["V", "2a", 0, 0, 0.3001], ["S", "2b", "1/3", "2/3", 0.7634], ["S", "6c", 0.0799, 0.218, 0.5529], ["S", "6c", 0.1119, 0.5916, 0.2856]], "relaxed_in": "r²SCAN", "starting_structure": "a calculated one from the Materials Project"}, "values": {"conductivity_W_per_m_K": 1.7, "conductivity_by_axis_W_per_m_K": {"a": 1.4, "b": 1.4, "c": 2.5}, "isotopically_pure_conductivity_W_per_m_K": 1.7, "conductivity_in_100_nm_grains_W_per_m_K": 1.3, "conductivity_by_axis_within_one_100_nm_grain_W_per_m_K": {"a": 0.96, "b": 0.96, "c": 1.9}, "frequency_below_which_heat_is_carried_in_100_nm_grains_cm-1": {"50%": 44, "90%": 176}, "percent_of_heat_by_the_lowest_three_branches_in_100_nm_grains": 56, "lattice_thermal_diffusivity_mm2_per_s": 1.0, "isochoric_heat_capacity_MJ_per_m3_K": 1.67, "heat_carriers": {"median_free_path_nm": 33, "median_speed_km_per_s": 2.3, "median_lifetime_ps": 14, "percent_of_heat_capacity_that_carries_half_the_heat": 0.54}, "frequency_below_which_heat_is_carried_cm-1": {"50%": 40, "90%": 147}, "percent_of_heat_by_frequency_cm-1": {"0 to 25": 29, "25 to 50": 37, "50 to 75": 9, "75 to 100": 7, "100 to 125": 5, "125 to 150": 3, "150 to 175": 3, "175 to 200": 1, "200 to 225": 1, "225 to 250": 1, "over 250": 4}, "percent_of_heat_by_branch": {"1": 21, "2": 25, "3": 22, "4": 2, "5": 2, "6": 1, "7 to 72": 27}, "modes_that_carry_the_most_heat": [{"branch": 3, "at": "q = (1/5, 0, 1/11)", "equivalent_wavevectors": 12, "frequency_cm-1": 41, "speed_km_per_s": 3.9, "lifetime_ps": 14, "percent_of_heat": 7.7}, {"branch": 3, "at": "q = (1/5, 0, 0)", "equivalent_wavevectors": 6, "frequency_cm-1": 34, "speed_km_per_s": 4.0, "lifetime_ps": 19, "percent_of_heat": 6.6}, {"branch": 2, "at": "q = (1/5, 0, 1/11)", "equivalent_wavevectors": 12, "frequency_cm-1": 24, "speed_km_per_s": 2.5, "lifetime_ps": 28, "percent_of_heat": 6.1}, {"branch": 2, "at": "q = (1/5, 0, 0)", "equivalent_wavevectors": 6, "frequency_cm-1": 21, "speed_km_per_s": 2.6, "lifetime_ps": 31, "percent_of_heat": 4.9}, {"branch": 3, "at": "q = (0, 0, 1/11)", "equivalent_wavevectors": 2, "frequency_cm-1": 23, "speed_km_per_s": 4.4, "lifetime_ps": 51, "percent_of_heat": 4.7}, {"branch": 1, "at": "q = (1/5, 0, 0)", "equivalent_wavevectors": 6, "frequency_cm-1": 19, "speed_km_per_s": 2.3, "lifetime_ps": 37, "percent_of_heat": 4.4}, {"branch": 1, "at": "q = (1/5, 0, 1/11)", "equivalent_wavevectors": 12, "frequency_cm-1": 22, "speed_km_per_s": 2.2, "lifetime_ps": 24, "percent_of_heat": 4.4}, {"branch": 1, "at": "q = (1/5, 0, 2/11)", "equivalent_wavevectors": 12, "frequency_cm-1": 30, "speed_km_per_s": 2.3, "lifetime_ps": 16, "percent_of_heat": 2.4}], "heat_capacity_weighted_anharmonic_linewidth_percent_of_frequency": 1.9, "cubic_forces_at_classical_thermal_displacements_percent_of_harmonic": 19, "four_phonon_percent_of_heat_carrying_phonons_scattering": 5, "tunnelling_percent_of_conductivity": 12}, "ground_state": {"method": "r²SCAN", "program": "dft", "energy_above_hull_meV_per_atom": 27, "magnetic_order": "ferromagnetic", "kind_of_order_is_decided_in_this_method": false}, "notes_on_the_results": {"notes": ["The conductivity would be 5% higher without four-phonon scattering, and unchanged in the relaxation-time approximation.", "Our own correction for the longest sound waves, which phono3py's mesh samples poorly, gives 14% of the conductivity.", "The grains' walls are taken to scatter every phonon. The conductivity in grains includes 0.21 W/(m K) of tunnelling, which was calculated again with the walls' scattering added to the modes' widths. The values by axis within one grain include tunnelling.", "Tunnelling isn't calculated again for the mean values without four-phonon scattering and with one isotope of each element, but is held at 0.21 W/(m K).", "By the fitted force constants, the lowest optical mode at Γ is 56 cm⁻¹, moving the atoms mostly perpendicular to c, with 72% of its kinetic energy on La and 22% on S (16% on S2); and the lowest mode of the waves that double the cell, at M, is 37 cm⁻¹, moving the atoms mostly perpendicular to c, with 76% of its kinetic energy on La and 23% on S (12% on S3). Under 40 cm⁻¹ the fit can be off by tens of cm⁻¹, and can hide a weak instability. A mode can be low because its atoms are heavy, so these shares needn't show which atom is held most loosely.", "A separate calculation of its harmonic spectrum, by frozen waves, found no imaginary mode at its own wavevectors.", "The remaining notes are on the crystal's structure and ground state.", "The magnetic order is undecided, since the lowest states are too close to rank with confidence.", "A distortion to a lower symmetry shifts atoms by up to 0.02 Å, which is averaged out in the structure that is given.", "Calculated moments can open a gap as narrow as this crystal's in one that is really a metal, as r²SCAN's do in TaSe₂, though a real gap may also be wider."]}, "run_times": {"this_property": ["Drawing of randomly displaced supercells: 2 s on 4 vCPUs (AMD EPYC).", "r²SCAN single point, 62 runs (spin-polarised): from 2.1 min (72 atoms, 12 k-points) to 19 min (120 atoms, 24 k-points) on 16 vCPUs (AMD EPYC), summing to 6.4 h.", "phono3py and FourPhonon, phonon Boltzmann transport with three-phonon scattering and randomly sampled four-phonon processes, after a fit of force constants to given forces (24 atoms, 275 three-phonon q-points): 3.9 min on 16 vCPUs (AMD EPYC).", "Together these used 103 vCPU-hours."]}}